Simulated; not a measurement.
{"formula": "Zn3Ga", "space_group": "I4/mmm", "property": "electric field gradients and quadrupole couplings", "method": {"name": "r²SCAN", "program": "dft", "known_error": "In our tests on 74 crystals, 83 quadrupole couplings of various elements lay typically 10% from the measured ones, and within 25% four times in five, though small ones can be far off."}, "notes": ["The gradients are for atoms at rest. Vzz is the tensor's principal value of largest size. A coupling is the size of eQVzz/h, for the isotope's tabulated quadrupole moment Q (Stone, IAEA, INDC(NDS)-0833, 2021). A site's number counts its element's sites in the structure's order."], "caution": "Some of these results are doubtful; see the notes after them.", "values": {"sites": {"Zn1": {"Vzz_1e21_V_per_m2": null}, "Zn2": {"Vzz_1e21_V_per_m2": null}, "Ga": {"Vzz_1e21_V_per_m2": 0.73, "asymmetry": 0.0, "Vzz_axis": "along c", "isotope": "69Ga", "quadrupole_coupling_size_MHz": 3.01, "highest_NQR_line_MHz": 1.5}}}, "structure": {"cell": {"a": 3.913, "c": 7.872}, "sites": [["Zn", "2a", 0, 0, 0], ["Zn", "4d", 0, 0.5, 0.25], ["Ga", "2b", 0, 0, 0.5]], "relaxed_in": "r²SCAN", "starting_structure": "a calculated one from the Alexandria database"}, "ground_state": {"method": "r²SCAN", "program": "dft", "energy_above_hull_meV_per_atom": 65, "magnetic_order": "none"}, "notes_on_the_results": {"notes": ["In 10²¹ V/m², Vzz comes out as −0.2 (asymmetry 0.00) at Zn1 and −0.02 (asymmetry 0.00) at Zn2. That isn't given as a value, since it changes much with the k-points.", "At Ga, a coarser mesh of k-points changes the gradient by 7%.", "By Löwdin's projections, Ga's p orbital along the axis of Vzz holds 1.12 electrons, and the two across it 1.09 each on average. These counts move charge from anions to cations, so they compare only between sites with like neighbours, and to about 0.03 electron. In our tests an imbalance of under 0.2 electron followed the gradient poorly."]}, "run_times": {"this_property": ["r²SCAN single point with electric field gradients (4 atoms, 16,000 k-points): 17 s on 16 vCPUs (Intel Xeon).", "r²SCAN single point with electric field gradients (4 atoms, 6,615 k-points): 31 s on 4 vCPUs (Intel Xeon).", "r²SCAN single point (4 atoms, 3,456 k-points): 37 s on 4 vCPUs (Intel Xeon).", "Together these used 9.1 vCPU-minutes."]}}